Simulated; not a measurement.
{"property": "XPS core-level shifts at a defect", "host": "monoclinic HfO₂", "formula": "HfO2", "space_group": "P2_1/c", "defect": "a vacancy of O next to an interstitial H", "symbol": "v_O–H_i(+1)", "charge": 1, "series": ["Core-level shifts of the host's atoms around an interstitial guest next to a vacancy of O in monoclinic HfO₂"], "method": "Every value is calculated by DFT, and not measured, in the plane-wave PAW program VASP 6.6.1. The cell has 144 sites, on a lattice from r²SCAN in our DFT code, with one mean-value k-point, a cutoff of 410 eV and the PAW files H, Hf_sv_GW and O. The start is the lowest state of this charge in an earlier search of many sites, shapes and spins, in r²SCAN and HSE06. Its relaxation is in the meta-GGA r²SCAN, as a closed shell. That state's bonds, charges and core levels are used to choose at most three atoms, within 5.5 Å of the defect. On that structure, r²SCAN, the screened hybrid HSE06 and the GGA PBEsol give each one's binding energy as the difference of two total energies (ΔSCF), without and with a whole core hole. Its electron leaves the cell, the valence electrons relax, and the atoms and the other core electrons are held. The hole has no spin, and there is no spin–orbit coupling. Such an energy holds a constant of the PAW file, so only its shift is given, from a reference in the same supercell. Our own code aligns each cell with the perfect one by its far atoms' core levels, and takes out the potential of a charged defect's images, as Kumagai and Oba's point charges (Phys. Rev. B 89, 195205) in the crystal's calculated static permittivity. Bader charges are from critic2, with the smooth valence density summed in the whole density's basins, so they can differ from all-electron ones. The warm-ups start from neutral atoms' density, which in a charged cell draws a harmless warning from VASP's mixer (BRMIX).", "definitions": "A positive shift is to a higher binding energy. It's that between two peaks of one sample, with one Fermi level, in the limit of few defects. A defect that moves the Fermi level also moves all the peaks together, which isn't counted. A charged defect's own potential is counted, with no screening by free carriers or by a nearby defect of the other sign. The initial-state part is from the Kohn–Sham core level in the ground state, and the screening part is the rest, which is negative where the electrons screen the hole better than at the reference. The final state is the one that an SCF with a closed shell reached, and there are no satellites, widths or intensities. Few atoms lie beside a dilute defect, so a shift doesn't show that its peak could be seen. A small v is a vacancy.", "lab_check": "This method missed its lab check, whose mark was a mean miss of 25%. On 36 shifts of a host's atom with one or two known bonds changed, r²SCAN's mean miss was 0.63 eV, or 56% of the measured shifts' mean size (59% in HSE06 and 52% in PBEsol). Of the 34 that were measured at 0.3 eV or more, it gave 33 the right sign and 1 almost no shift, but it gave the smaller shift of Si–H in silicon the wrong sign. All are lines of O, C, Si, Ge or As, so no metal's line was checked, and none was measured at a lone defect in a bulk crystal. They are of the same bond at a surface, at an interface or in a film, where its strain, screening and charge differ. Our shift was too large in 13 of the 14 where our defect was charged (mostly O–H), and too small in 15 of the 22 where it was neutral. On 6 shifts between two forms of a guest, mostly in heavily doped or implanted samples, r²SCAN's mean miss was 2.55 eV (89%), with every sign right. Most of that miss is from two shifts in SiO₂ between forms of opposite charge, which it made about 2.5 times too large.", "known_error": "In our tests in r²SCAN, a cell about twice as large moved 35 shifts at 16 charged defects by a mean 0.02 eV (1.5% of their mean size) and at most 0.08, and 12 shifts at 6 neutral ones by a mean 0.04 eV (6%) and at most 0.15, at a deep defect in silicon. A cutoff of 600 eV with harder PAW files for the light elements moved 20 shifts by a mean 0.01 eV (0.7%). Like atoms' core levels in the perfect cells differ by up to 0.04 eV, and mostly by under 0.01, so a shift of under 0.1 eV means little. Searching 61 defects again, with three times the random moves, found a lower state at 7 of their 183 stable charges (4%).", "notes": ["The H fills the vacancy, so this is simply H on that site.", "H has no core level.", "In our tests on a few gas molecules, this PAW file for Hf, with its frozen core, made Hf 4f shifts from the HfO₂ molecule's line about 0.3 eV (19%) larger than all-electron ΔSCF's in PySCF."], "lines": [{"line": "Hf 4f", "atom": "Hf3", "which": "the Hf whose bonds the defect changes most, or one of several such, which is on or near a site of its own, 2.1 Å from the nearest part of the defect", "neighbours_in_r²SCAN": "6 O at 2.03 to 2.18 Å and 1 H at 2.17 Å", "Bader_charge_in_r²SCAN_e": 2.61, "against": "the line of Hf in the perfect crystal", "shift_eV": {"r²SCAN": 0.41, "HSE06": 0.43, "PBEsol": 0.39}, "agreement_between_methods": "The three methods agree on the sign. They span 0.04 eV, or 10% of their mean size.", "parts_in_r²SCAN_eV": {"initial_state": 0.47, "screening": -0.06}, "alignment_and_images_included_in_r²SCAN_eV": 0.15, "reference_sites_in_r²SCAN": [{"neighbours": "7 O at 2.04 to 2.25 Å", "Bader_charge_e": 2.65}]}, {"line": "O 1s", "atom": "O5", "which": "of the O at and around the defect, the one with the largest initial-state shift, which is on or near a site of its own, 2.4 Å from the nearest part of the defect", "neighbours_in_r²SCAN": "4 Hf at 2.13 to 2.30 Å", "Bader_charge_in_r²SCAN_e": -1.36, "against": "the line of O on the same kind of site in the perfect crystal", "shift_eV": {"r²SCAN": 0.45, "HSE06": 0.46, "PBEsol": 0.43}, "shift_from_the_mean_line_of_all_its_sites_eV": {"r²SCAN": 0.69, "HSE06": 0.72, "PBEsol": 0.66}, "agreement_between_methods": "The three methods agree on the sign. They span 0.03 eV, or 7% of their mean size.", "parts_in_r²SCAN_eV": {"initial_state": 0.5, "screening": -0.05}, "alignment_and_images_included_in_r²SCAN_eV": 0.15, "reference_sites_in_r²SCAN": [{"is_this_atom's": true, "share": 0.5, "neighbours": "4 Hf at 2.14 to 2.25 Å", "Bader_charge_e": -1.35, "shift_from_the_mean_eV": 0.24}, {"share": 0.5, "neighbours": "3 Hf at 2.04 to 2.14 Å", "Bader_charge_e": -1.29, "shift_from_the_mean_eV": -0.24}]}], "structure_in_r²SCAN": {"shape": "One H lies on a 3-fold site of O, with 3 Hf at 2.10 to 2.19 Å and 2 O at 2.44 to 2.47 Å. The empty site of O is of kind 2 of 2, which has 3 Hf at 2.04 to 2.14 Å in the perfect crystal.", "largest_force_eV_per_Å": 0.02, "triplet_above_the_closed_shell_at_this_structure_and_k_point_eV": 4.72, "nearest_and_most_shifted_atoms": {"columns": "atom, x, y and z (Å from the defect's middle), Bader charge (e), and initial-state shift (eV; Hf 4f and O 1s) from its own site in the perfect crystal, or for one of the defect's own atoms from its reference", "rows": ["H1 0.031 0.003 -0.019 -0.62 –", "Hf2 1.776 -1.120 0.298 +2.59 +0.35", "Hf3 -1.252 1.575 0.757 +2.61 +0.47", "Hf4 -0.784 -0.688 -1.930 +2.61 +0.30", "O5 -2.207 0.476 -0.864 -1.36 +0.50", "O6 0.939 -1.713 -1.553 -1.30 +0.37", "O7 -0.420 0.782 2.529 -1.30 +0.31", "O8 0.393 0.852 -2.553 -1.30 +0.26", "O9 0.486 -2.504 1.025 -1.29 +0.29", "O10 0.528 2.534 0.951 -1.30 +0.29", "O11 2.337 0.376 1.686 -1.35 +0.25", "O12 2.758 0.457 -0.908 -1.35 +0.21", "O13 -1.826 -2.180 -0.680 -1.35 +0.24", "O14 -2.779 0.393 1.708 -1.35 +0.21", "Hf15 -3.421 -1.089 0.305 +2.65 +0.20", "O16 -1.865 3.003 -0.683 -1.35 +0.23", "O17 3.267 -2.207 -0.682 -1.34 +0.36", "O18 -2.261 3.036 1.919 -1.34 +0.39"]}, "primitive_cell_Å": ["5.1136 0.0000 -0.0068", "0.0000 5.1816 0.0000", "-0.8647 0.0000 5.2237"], "supercell_matrix": [[-1, 2, -1], [1, 2, 1], [2, -1, -1]], "nearest_image_Å": 12.4}, "run_times": ["r²SCAN relaxation in VASP, with core levels and a triplet's single point (144 atoms): 685 s on 16 vCPUs (AMD EPYC).", "r²SCAN relaxation of the perfect cell in VASP, with core levels and Bader charges (144 atoms): 341 s on 16 vCPUs (AMD EPYC).", "r²SCAN single point in VASP, and its Bader charges in critic2, 2 runs (144 atoms): 257 to 274 s each on 16 vCPUs (AMD EPYC).", "r²SCAN single points without a core hole and with each, in VASP, from a semilocal warm-up, 3 runs (144 atoms): 580 to 1,283 s each on 16 vCPUs (AMD EPYC).", "HSE06 single point without a core hole, in VASP, from a semilocal warm-up, 2 runs (144 atoms): 1,096 to 1,207 s each on 16 vCPUs (Intel Xeon).", "HSE06 single point with a core hole, in VASP, from a semilocal warm-up, 5 runs (144 atoms): 1,254 to 2,267 s each on 16 vCPUs (AMD EPYC, Intel Xeon).", "PBEsol single points without a core hole and with each, in VASP, from a semilocal warm-up, 3 runs (144 atoms): 370 to 549 s each on 16 vCPUs (AMD EPYC).", "PBEsol single point without a core hole, in VASP, from a semilocal warm-up (144 atoms): 222 s on 16 vCPUs (AMD EPYC)."]}